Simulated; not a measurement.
{"formula": "Pu2RuAg", "space_group": "P4/mmm", "property": "Mössbauer parameters", "of": {"nucleus": "99Ru"}, "method": {"name": "r²SCAN", "program": "dft", "known_error": "In our tests its isomer shifts missed 11 measured ones by 0.06 mm/s on average, of a range of 1.9."}, "notes": ["The parameters are for atoms at rest. Velocities are for the γ ray of 89.4 keV. The coupling is eQVzz, for the excited level's tabulated quadrupole moment Q of +231 mb (Stone, IAEA, INDC(NDS)-0833, 2021).", "The hyperfine field rests on the calculated magnetic order, leaves out its orbital and dipolar parts, which can be as large, and isn't given as a value. In our tests on two oxides, with parallel spins, it was 0.9 and 2.9 times the measured one.", "The isomer shift is against Ru metal, from the density at the nucleus by a straight line that is fitted to the measured shifts of 11 sites. Four of those are complex ions, which we calculated in salts of our own choice. We haven't compared this nucleus's calculated couplings with measured ones.", "Spin–orbit coupling is left out, which can move the gradients at and beside Pu. In our tests it moved some heavy elements' by next to nothing, and Bi's in Bi₂Se₃ by over half.", "The gradients are those of the magnetic state, whose order, uneven filling of the orbitals or slight distortion can give a site a gradient or an asymmetry that the structure's symmetry forbids.", "The remaining notes are on the crystal's structure and ground state.", "A partly filled 5f shell has several states in r²SCAN, and a calculation can end in one that is up to 0.1 eV per atom above the lowest, with another gap and another ranking of the magnetic orders. In our tests, r²SCAN's volumes for metals with moments on plutonium ran from 6% too small to 10% too large.", "The ground state's moments on plutonium are the spins alone, without the orbital moments that spin–orbit coupling brings. The real moments on plutonium, and their order, may be quite different, and in many such metals they vanish.", "DFT can miss strong correlation in the 5f bands of plutonium, so the real states at the Fermi level may be quite different.", "r²SCAN can give a metal moments that are too large, or that the real one lacks, and can choose the wrong order."], "caution": "The crystal's structure or ground state is in some doubt; see the notes after the results.", "values": {"sites": {"Ru": {"isomer_shift_mm_per_s": 0.07, "quadrupole_coupling_mm_per_s": 0.35, "Vzz_1e21_V_per_m2": 4.53, "asymmetry": 0, "Vzz_axis": "along c", "contact_hyperfine_field_T": null}}}, "structure": {"cell": {"a": 3.343, "c": 7.967}, "sites": [["Pu", "2g", 0, 0, 0.2193], ["Ru", "1c", 0.5, 0.5, 0], ["Ag", "1d", 0.5, 0.5, 0.5]], "relaxed_in": "r²SCAN", "starting_structure": "a calculated one from the Alexandria database"}, "ground_state": {"method": "r²SCAN", "program": "dft", "energy_above_hull_meV_per_atom": 12, "magnetic_order": "ferrimagnetic", "kind_of_order_is_decided_in_this_method": false}, "notes_on_the_results": {"notes": ["At Ru the calculation gives a contact hyperfine field of −5.3 T, counted as positive along the crystal's net spin moment.", "By Löwdin's projections, Ru's d orbitals hold 7.28 electrons, and dxy + dx²−y² − (dxz + dyz)/2 − dz² is −0.03, with z along the axis of Vzz. These counts move charge from anions to cations, so they compare only between sites with like neighbours, and to about 0.03 electron. A positive imbalance makes Vzz more positive, but uneven p orbitals, which aren't counted, often outweigh it.", "The remaining notes are on the crystal's structure and ground state.", "The magnetic order is undecided, since the lowest states are too close to rank with confidence."]}, "run_times": {"this_property": ["r²SCAN single point with electric field gradients, 2 runs (4 atoms, spin-polarised): 84 s (4,536 k-points) and 4.0 min (11,250 k-points) on 16 vCPUs (Intel Xeon).", "r²SCAN single point (4 atoms, 2,352 k-points, spin-polarised): 3.3 min on 4 vCPUs (Intel Xeon).", "Together these used 99 vCPU-minutes."]}}